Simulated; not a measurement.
{"formula": "SnO2", "space_group": "Pa-3", "property": "point defect", "of": {"defect": "interstitial H"}, "method": {"name": "r²SCAN supercell at one k-point, searched from several starting structures in PBEsol, corrected for its size, and set against HSE06's band edges", "program": "VASP 6.6.1, with our DFT code for the band edges and the permittivity, and pydefect 0.10.1 for the correction", "known_error": "Hydrogen's levels were 0.07 eV from measured ones on average in eight semiconductors; formation energies were 0.5 eV off for Schottky and Frenkel pairs, nearly all in halides, and a like calculation of neutral oxygen vacancies was 0.8 eV off."}, "notes": ["Charges from +1 to −1 were calculated, in a supercell of 96 atoms whose images lie 10.2 Å apart. There, at one mean-value k-point, away from Γ, VASP relaxed eight defect structures with PBEsol, and then, with r²SCAN, the best at each charge that the defect held. A relaxation stops, often at its first step in the second functional, once it is predicted to gain under 4 meV more in the first or 8 meV in the second, and that gain is counted. One that runs out of steps may have up to 50 meV left. The size correction (after Kumagai and Oba) uses a static permittivity of 21.", "The remaining notes are on the crystal's structure and ground state.", "The gap of an oxide of Zn, Cd, In or tetravalent Sn in r²SCAN is often half the real one."], "caution": "Some of these results are doubtful; see the notes after them.", "structure": {"cell": {"a": 5.101}, "sites": [["Sn", "4a", 0, 0, 0], ["O", "8c", 0.3397, 0.3397, 0.3397]], "relaxed_in": "r²SCAN", "starting_structure": "a calculated one from the Materials Project"}, "values": {"host_band_gap_eV": 2.57, "stable_charges": [1, 0], "transition_levels": [{"charges": "+1/0", "above_valence_band_eV": 2.56, "below_conduction_band_eV": 0.01, "kind": "shallow donor"}], "formation_energy_with_fermi_level_at_valence_band_top_eV": {"+1": -2.35, "0": 0.21}, "formation_energy_with_fermi_level_in_mid_gap_eV": -1.07, "growth_for_these_energies": {"favours_the_defect": "most", "chemical_potentials_from_elements_at_0_K_eV": {"H": -0.71}, "in_equilibrium_with": ["H₂ gas at 1000 K and 1 bar"]}}, "ground_state": {"method": "r²SCAN", "program": "our DFT code", "energy_above_hull_meV_per_atom": 99, "magnetic_order": "none"}, "notes_on_the_results": {"notes": ["Aligned by the mean electrostatic potential, HSE06's valence-band top lies 0.85 eV below r²SCAN's, and its conduction-band bottom 0.09 eV above r²SCAN's, whose gap is 1.62 eV with the supercell's settings. These values leave out spin–orbit coupling, which hardly changes the ground state's gap. Unless it is said below, a deep level stays put while those edges move, so its depth changes by that edge's shift.", "The level (+1/0) is shallow: no deeper state of its electron was found by a search that began in PBEsol, and a hydrogen-like model with a calculated band mass of 0.18 free-electron masses binds it by under 0.01 eV.", "At a charge of +1, it has 2 O at 1.16 to 1.28 Å.", "H₂ is taken as no richer than at 1000 K and 1 bar, and all else is at 0 K. Steam and hydrogen's other gaseous compounds are counted only as solids at 0 K, so in a crystal that hydrogen reduces easily the true formation energy is higher. With the Fermi level less than 2.35 eV above the valence-band top its energy is below zero, so it would form until it had pushed the Fermi level back.", "Only the nearest neighbours are listed, so longer bonds may be left out. HSE06 often makes so wide a gap too narrow, by a few tenths of an eV or, in the widest, by over 2 eV, so levels may lie further from one edge or both than is given, and one just inside the true gap may be missed. The edges' error also passes into the formation energies of charged states, and of those with a shallow or localised carrier.", "The remaining notes are on the crystal's structure and ground state.", "The crystal lies 99 meV per atom above another structure of this formula, one from the Materials Project in space group P4_2/mnm."]}, "run_times": {"this_property": ["Our DFT code, r²SCAN single point (12 atoms, 5×5×5 k-mesh): 7 s on 4 vCPUs (Intel Xeon).", "Our DFT code, HSE06 single point with band energies (12 atoms, 5×5×5 k-mesh, bands at 1 k-point): 22 s on 16 vCPUs (Intel Xeon).", "Our DFT code, r²SCAN single point with band energies (12 atoms, 128 k-points, bands at 4 k-points): 6 s on 4 vCPUs (Intel Xeon).", "Our DFT code, r²SCAN DFPT Γ-point phonons, permittivity and Born charges with their ground state (12 atoms, 108 k-points, further k-points of its own for the field's response): 27 s on 16 vCPUs (AMD EPYC).", "pydefect, finite-size charge corrections, 8 runs: 2 to 3 s each on 4 vCPUs (AMD EPYC), summing to 18 s.", "Its runs, timed or not, include those on the perfect crystal, and any on an element, but not those behind its hull of competing phases."]}}